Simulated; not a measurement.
{"formula": "HfZr2Pd4As4", "space_group": "Pm", "property": "Seebeck coefficient against doping and temperature", "of": {"carriers": "holes"}, "method": {"name": "Boltzmann equation at a constant relaxation time, on r²SCAN's bands with spin–orbit coupling", "program": "The DFT code and BoltzTraP2 26.3.1", "known_error": "In our tests on six undoped semimetals at 300 K, it had the wrong sign in four, and missed the measured coefficients by 9 to 177 μV/K. In later tests with the DFT code on ScAs and WSi₂, whose bands overlap by over 1 eV, it had the right signs, and missed their small coefficients by up to 7 μV/K. Our only test on a doped crystal whose bands overlap by over 0.1 eV in r²SCAN was Cu₃SbSe₄, which is really a semiconductor, and there it missed measured coefficients by up to 340 μV/K."}, "notes": ["BoltzTraP2 interpolated the bands from 731 k-points that symmetry leaves distinct, and misses further points near the edges by about 2 meV.", "Each mass is that of one parabolic band with as many holes and the same conductivity or Seebeck coefficient. Those are of the holes alone, and count the undoped crystal's own among them.", "The values without an axis are for grains of all orientations side by side. In so low a symmetry the axes are the conductivity's principal ones, which are found anew at each doping and temperature.", "While one sign of carrier conducts, the coefficient depends on how the relaxation time changes with energy, and not on its length. The second set of values has scattering in proportion to the density of states, which in doped crystals missed measurements by more, nearly always falling short, and sometimes had the wrong sign. Among undoped semimetals it had the measured sign in CoSi, NbP, NbAs, TaAs and ScAs, but on r²SCAN's bands not in Fe₂VAl.", "Doping only moves the Fermi level in the static crystal's bands, which is crude at 10²¹ per cm³. Phonon drag and polarons are left out, and whether the crystal can be so doped or so heated isn't calculated."], "caution": "Some of these results are doubtful; see the notes after them.", "values": {"net_doping_per_cm3": [1e+18, 1e+19, 1e+20, 1e+21], "seebeck_coefficient_microvolt_per_K": {"300 K": [-7, -7, -2, 30], "600 K": [2, 3, 9, 42], "900 K": [8, 9, 14, 44]}, "seebeck_coefficient_with_scattering_by_density_of_states_microvolt_per_K": {"300 K": [7, 7, 10, 3], "600 K": [12, 12, 13, 11], "900 K": [17, 17, 17, 14]}, "seebeck_coefficient_by_axis_microvolt_per_K": {"best conducting": {"300 K": [-10, -10, -7, 44], "600 K": [4, 5, 13, 59], "900 K": [21, 22, 28, 62]}, "second": {"300 K": [-6, -5, 4, 19], "600 K": [-2, -1, 9, 29], "900 K": [-3, -2, 5, 34]}, "third": {"300 K": [-4, -4, -4, 22], "600 K": [4, 4, 4, 26], "900 K": [1, 1, 2, 18]}}, "conductivity_over_relaxation_time_1e18_per_ohm_m_s": {"300 K": [18, 18, 18, 31], "600 K": [21, 21, 21, 30], "900 K": [23, 23, 24, 30]}, "conductivity_over_relaxation_time_by_axis_1e18_per_ohm_m_s": {"best conducting": {"300 K": [24, 24, 23, 42], "600 K": [26, 26, 26, 41], "900 K": [30, 30, 30, 42]}, "second": {"300 K": [21, 21, 21, 36], "600 K": [23, 23, 23, 33], "900 K": [26, 26, 26, 31]}, "third": {"300 K": [11, 11, 11, 17], "600 K": [12, 12, 12, 16], "900 K": [14, 14, 14, 16]}}, "undoped_seebeck_coefficient_microvolt_per_K": {"300 K": -7, "600 K": 2, "900 K": 8}, "undoped_seebeck_coefficient_with_scattering_by_density_of_states_microvolt_per_K": {"300 K": 7, "600 K": 12, "900 K": 17}, "undoped_seebeck_coefficient_by_axis_microvolt_per_K": {"best conducting": {"300 K": -10, "600 K": 4, "900 K": 21}, "second": {"300 K": -6, "600 K": -2, "900 K": -3}, "third": {"300 K": -4, "600 K": 4, "900 K": 1}}, "undoped_conductivity_over_relaxation_time_1e18_per_ohm_m_s": {"300 K": 18, "600 K": 21, "900 K": 23}, "undoped_conductivity_over_relaxation_time_by_axis_1e18_per_ohm_m_s": {"best conducting": {"300 K": 24, "600 K": 26, "900 K": 30}, "second": {"300 K": 21, "600 K": 23, "900 K": 26}, "third": {"300 K": 11, "600 K": 12, "900 K": 14}}, "undoped_carriers_of_each_sign_per_cm3": {"300 K": 2.3e+20, "600 K": 2.9e+20, "900 K": 4.1e+20}, "fermi_level_below_the_valence_band_top_eV": {"300 K": [0.22, 0.22, 0.24, 0.4], "600 K": [0.23, 0.23, 0.24, 0.39], "900 K": [0.23, 0.23, 0.25, 0.38]}, "conductivity_mass_in_electron_masses": {"300 K": [0.63, 0.63, 0.65, 0.9], "600 K": [0.71, 0.71, 0.73, 1.0], "900 K": [0.85, 0.85, 0.87, 1.1]}, "seebeck_mass_in_electron_masses": {"300 K": [0.64, 0.65, 0.69, 1.1], "600 K": [0.79, 0.79, 0.82, 0.93], "900 K": [0.85, 0.85, 0.86, 0.89]}, "highest_power_factor_over_relaxation_time_1e10_W_per_m_K2_s": {"300 K": 3.7, "600 K": 5.4, "900 K": 5.9}, "doping_at_that_power_factor_per_cm3": {"300 K": 7e+20, "600 K": 9e+20, "900 K": 1e+21}, "seebeck_coefficient_at_that_power_factor_microvolt_per_K": {"300 K": 38, "600 K": 43, "900 K": 44}, "overlap_of_these_bands_eV": 0.34}, "structure": {"cell": {"a": 6.624, "b": 3.918, "c": 7.692, "beta": 90.29}, "sites": [["Hf", "1a", 0, 0, 0], ["Zr", "1a", 0.4944, 0, 0.1327], ["Zr", "1b", 0.9215, 0.5, 0.6223], ["Pd", "1a", 0.0881, 0, 0.3727], ["Pd", "1a", 0.6015, 0, 0.7507], ["Pd", "1b", 0.3051, 0.5, 0.8722], ["Pd", "1b", 0.8208, 0.5, 0.2507], ["As", "1a", 0.2048, 0, 0.6858], ["As", "1a", 0.6832, 0, 0.4371], ["As", "1b", 0.2207, 0.5, 0.1952], ["As", "1b", 0.7124, 0.5, 0.9374]], "relaxed_in": "r²SCAN", "starting_structure": "a calculated one from the Open Quantum Materials Database"}, "ground_state": {"method": "r²SCAN", "program": "dft", "energy_above_hull_meV_per_atom": 0, "magnetic_order": "none"}, "notes_on_the_results": {"notes": ["The undoped crystal's own electrons and holes change the coefficient by 10 μV/K or more up to 10²⁰ per cm³ at 300 K, up to 10²¹ at 600 K and up to 10²¹ at 900 K, and the second set's often at heavier doping and lower temperature too. Those values, of which some even have their sign reversed, hang on the overlap, and on giving electrons and holes the same relaxation time. r²SCAN can close a real gap. HSE06 gives these bands no gap.", "The bands have an overlap of 0.34 eV, against an overlap of 0.34 eV without spin–orbit coupling. A narrow gap or an overlap can change much with the method, and these results with it.", "Within 0.3 eV of their top, the valence bands have maxima at a point near k = (0.5, 0.03, 0) (2 valleys, in one spin–orbit branch). Here k is in the reciprocal axes of the conventional cell. Valleys with a barrier of under 15 meV between them count as one. Where the coupling parts the spins, a valley that is named for a point may lie beside it.", "If the real crystal has a gap, even HSE06 may leave it too narrow or closed, since the structure was relaxed without one, which can move the bonds that set it.", "The undoped values hang on the overlap, and the coefficient above all on the assumption that electrons and holes have the same relaxation time. At 300 K the two sets disagree even in its sign, so the bands alone don't settle it.", "The highest power factor is sought among the dopings of 10¹⁷ to 10²¹ per cm³ that give the coefficient the carriers' own sign, and leave the Fermi level within 0.5 eV of the overlap. At 900 K it is still rising at one of those limits. At 300, 600 and 900 K its coefficient is under 100 μV/K in size, so the carriers' own conduction of heat would leave a poor thermoelectric."]}, "run_times": {"this_property": ["r²SCAN+SOC single point with band energies, 6 runs (11 atoms, 270 k-points): from 49 s (bands at 59 k-points) to 3.4 min (bands at 197 k-points) on 16 vCPUs, summing to 11 min.", "BoltzTraP2, band interpolation and Boltzmann transport (11 atoms, 20 bands, 731 irreducible k-points): 36 s on 4 vCPUs (AMD EPYC).", "BoltzTraP2, band interpolation and search for valleys (11 atoms, 20 bands, 731 irreducible k-points): 23 s on 4 vCPUs (AMD EPYC).", "Together these used 3.1 vCPU-hours."]}}